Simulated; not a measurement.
{"formula": "Sr4PtTi3O12", "space_group": "P4/m", "property": "Seebeck coefficient against doping and temperature", "of": {"carriers": "electrons"}, "method": {"name": "Boltzmann equation at a constant relaxation time, on r²SCAN's bands with spin–orbit coupling", "program": "The DFT code and BoltzTraP2 26.3.1", "known_error": "In our only tests with gaps over 1 eV in r²SCAN, on three oxides and TiCoSb, whose gaps reach 2.2 eV, it fell short of all 14 measured coefficients, typically by a third."}, "notes": ["BoltzTraP2 interpolated the bands from 520 k-points that symmetry leaves distinct, and misses further points near the edges by about 1 meV.", "Each mass is that of one parabolic band with as many electrons and the same conductivity or Seebeck coefficient.", "While one sign of carrier conducts, the coefficient depends on how the relaxation time changes with energy, and not on its length. The second set of values has scattering in proportion to the density of states, which in doped crystals missed measurements by more, nearly always falling short, and sometimes had the wrong sign.", "Doping only moves the Fermi level in the static crystal's bands, which is crude at 10²¹ per cm³. Phonon drag and polarons are left out, and whether the crystal can be so doped or so heated isn't calculated.", "The remaining notes are on the crystal's structure and ground state.", "In our tests on compounds of Rh, Ir, Pd, Pt or Au with oxygen or a halogen, the gap in r²SCAN was typically 30 to 50% narrower than HSE06's, which may itself be too wide."], "caution": "Some of these results are doubtful; see the notes after them.", "structure": {"cell": {"a": 5.524, "c": 7.861}, "sites": [["Sr", "4i", 0, 0.5, 0.2533], ["Pt", "1a", 0, 0, 0], ["Ti", "1b", 0, 0, 0.5], ["Ti", "1c", 0.5, 0.5, 0], ["Ti", "1d", 0.5, 0.5, 0.5], ["O", "2g", 0, 0, 0.2536], ["O", "2h", 0.5, 0.5, 0.2508], ["O", "4j", 0.2194, 0.2879, 0], ["O", "4k", 0.2347, 0.7345, 0.5]], "relaxed_in": "r²SCAN", "starting_structure": "a guess, made by putting other elements into another crystal's structure, and relaxing or resizing it with learned potentials"}, "values": {"net_doping_per_cm3": [1e+18, 1e+19, 1e+20, 1e+21], "seebeck_coefficient_microvolt_per_K": {"300 K": [-484, -286, -97, -42], "600 K": [-552, -354, -163, -77], "900 K": [-610, -412, -223, -105]}, "seebeck_coefficient_with_scattering_by_density_of_states_microvolt_per_K": {"300 K": [-468, -272, -87, -2], "600 K": [-526, -328, -130, -1], "900 K": [-559, -360, -162, -16]}, "seebeck_coefficient_by_axis_microvolt_per_K": {"a": {"300 K": [-484, -286, -97, -35], "600 K": [-550, -352, -161, -66], "900 K": [-604, -406, -216, -92]}, "c": {"300 K": [-423, -233, -208, -116], "600 K": [-938, -743, -538, -174], "900 K": [-909, -710, -493, -201]}}, "conductivity_over_relaxation_time_1e18_per_ohm_m_s": {"300 K": [0.065, 0.64, 6.1, 42], "600 K": [0.06, 0.6, 5.7, 41], "900 K": [0.055, 0.54, 5.2, 40]}, "conductivity_over_relaxation_time_by_axis_1e18_per_ohm_m_s": {"a": {"300 K": [0.097, 0.97, 9.2, 57], "600 K": [0.09, 0.89, 8.5, 55], "900 K": [0.08, 0.8, 7.6, 52]}, "c": {"300 K": [0.00018, 0.0016, 0.0086, 11], "600 K": [0.00068, 0.0071, 0.11, 13], "900 K": [0.0033, 0.034, 0.43, 14]}}, "undoped_seebeck_coefficient_microvolt_per_K": {"900 K": -699}, "undoped_seebeck_coefficient_with_scattering_by_density_of_states_microvolt_per_K": {"900 K": -824}, "undoped_seebeck_coefficient_by_axis_microvolt_per_K": {"a": {"900 K": -702}, "c": {"900 K": -581}}, "undoped_conductivity_over_relaxation_time_1e18_per_ohm_m_s": {"900 K": 0.002}, "undoped_conductivity_over_relaxation_time_by_axis_1e18_per_ohm_m_s": {"a": {"900 K": 0.0029}, "c": {"900 K": 0.00014}}, "undoped_carriers_of_each_sign_per_cm3": {"900 K": 3.2e+16}, "fermi_level_above_the_conduction_band_bottom_eV": {"300 K": [-0.09, -0.03, 0.07, 0.35], "600 K": [-0.22, -0.1, 0.05, 0.33], "900 K": [-0.38, -0.19, 0.0, 0.31]}, "conductivity_mass_in_electron_masses": {"300 K": [0.44, 0.44, 0.46, 0.67], "600 K": [0.47, 0.47, 0.49, 0.69], "900 K": [0.52, 0.52, 0.54, 0.71]}, "seebeck_mass_in_electron_masses": {"300 K": [0.93, 0.91, 0.74, 1.4], "600 K": [0.79, 0.78, 0.74, 1.3], "900 K": [0.82, 0.82, 0.84, 1.3]}, "highest_power_factor_over_relaxation_time_1e10_W_per_m_K2_s": {"300 K": 7.5, "600 K": 24, "900 K": 44}, "doping_at_that_power_factor_per_cm3": {"300 K": 1e+21, "600 K": 1e+21, "900 K": 1e+21}, "seebeck_coefficient_at_that_power_factor_microvolt_per_K": {"300 K": -42, "600 K": -77, "900 K": -105}, "with_a_coefficient_of_at_least_100_microvolt_per_K": {"highest_power_factor_over_relaxation_time_1e10_W_per_m_K2_s": {"300 K": 7.2, "600 K": 15}, "doping_at_that_power_factor_per_cm3": {"300 K": 4e+19, "600 K": 1e+20}, "seebeck_coefficient_at_that_power_factor_microvolt_per_K": {"300 K": -169, "600 K": -155}}, "gap_of_these_bands_eV": 1.43}, "ground_state": {"method": "r²SCAN", "program": "dft", "energy_above_hull_meV_per_atom": 0, "magnetic_order": "none"}, "notes_on_the_results": {"notes": ["The bands have a gap of 1.43 eV, against a gap of 1.48 eV without spin–orbit coupling.", "Within 0.3 eV of their bottom, the conduction bands have minima at Γ (one valley), at M (one valley, 0.24 eV higher) and at Z (one valley, 0.25 eV higher). Valleys with a barrier of under 15 meV between them count as one.", "The undoped values hang on the gap, and the coefficient above all on the assumption that electrons and holes have the same relaxation time. At 900 K they hold only for a perfect crystal, since a real one's defects can outnumber so few carriers. At 300 and 600 K the gap is too wide for the sums to give them.", "The values without an axis are for grains of all orientations side by side. It can conduct under 5% as well along c as it does at best, so the coefficient there is of little use, and a few carriers of the other sign can set it.", "The highest power factor is sought among the dopings of 10¹⁷ to 10²¹ per cm³ that give the coefficient the carriers' own sign, and leave the Fermi level within 0.5 eV of the gap. At 300, 600 and 900 K it is still rising at one of those limits. At 300 and 600 K its coefficient is under 100 μV/K in size, so the carriers' own conduction of heat would leave a poor thermoelectric.", "The remaining notes are on the crystal's structure and ground state.", "The crystal's relaxation began in space group P-1 with 20 atoms in the primitive cell, and ended within 0.03 Å of the higher symmetry of space group P4/m."]}, "run_times": {"this_property": ["r²SCAN+SOC single point with band energies, 4 runs (20 atoms, 36 k-points): from 34 s (bands at 76 k-points) to 82 s (bands at 213 k-points) on 16 vCPUs (AMD EPYC), summing to 3.6 min.", "BoltzTraP2, band interpolation and Boltzmann transport (20 atoms, 12 bands, 520 irreducible k-points): 6 s on 4 vCPUs (Intel Xeon).", "BoltzTraP2, band interpolation and search for valleys (20 atoms, 12 bands, 520 irreducible k-points): 4 s on 4 vCPUs (Intel Xeon).", "Together these used 58 vCPU-minutes."]}}